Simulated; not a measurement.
{"formula": "NaTiF5", "space_group": "C2/c", "property": "band gap", "method": {"name": "HSE06, without phonons or spin–orbit coupling, but for the values that name the coupling", "program": "dft", "known_error": "We have no test on such crystals, and in our tests on other compounds of early transition metals HSE06 was usually wider than the measured gap, mostly an edge of absorption, by 0.4 to 1.0 eV."}, "notes": ["Coordinates of k are in the reciprocal axes of the conventional cell."], "values": {"band_gap_eV": 6.31, "gap_type": "indirect, but nearly direct", "valence_top_at": "Γ", "conduction_bottom_at": "zone-boundary point k = (0.5, 0.5, 0)", "least_direct_gap_eV": 6.32, "least_direct_gap_at": "Γ", "band_gap_with_spin_orbit_eV": 6.31}, "structure": {"cell": {"a": 8.972, "b": 6.505, "c": 7.695, "beta": 115.57}, "sites": [["Na", "4e", 0, 0.4772, 0.25], ["Ti", "4a", 0, 0, 0], ["F", "4e", 0, 0.0465, 0.25], ["F", "8f", 0.013, 0.2815, 0.9784], ["F", "8f", 0.2252, 0.0183, 0.6154]], "relaxed_in": "r²SCAN", "starting_structure": "a calculated one from the Alexandria database"}, "ground_state": {"method": "r²SCAN", "program": "dft", "energy_above_hull_meV_per_atom": 1, "band_gap_eV": 4.66, "magnetic_order": "none"}, "notes_on_the_results": {"notes": ["Spin–orbit coupling doesn't change the gap in r²SCAN on this structure, and so is taken not to change HSE06's."]}, "run_times": {"this_property": ["HSE06 single point with band energies (14 atoms, 32 k-points, bands at 4 k-points): 9 s on 16 vCPUs (AMD EPYC).", "r²SCAN+SOC single point with band energies (14 atoms, 48 k-points, with a search for the band edges over many further k-points): 7 s on 16 vCPUs (AMD EPYC).", "Together these used 4.3 vCPU-minutes.", "Of these, the runs added for a study of the band edges with spin–orbit coupling (methods run: r²SCAN+SOC) used 1.9 vCPU-minutes.", "A calculation may also rest on runs that weren't added for it."]}}